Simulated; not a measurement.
{"formula": "C3H8BrNPd", "space_group": "P2_1/c", "property": "spin–orbit splittings at the band edges", "method": {"name": "r²SCAN with spin–orbit coupling", "program": "dft", "known_error": "In our tests on 11 semiconductors with no atom heavier than tellurium, r²SCAN's split-off energies were typically 5% under the measured ones (in Carrier and Wei, arXiv:cond-mat/0403409), while its gaps are usually too narrow, and its spin splittings have had only one test against measurement (Sakano et al., arXiv:1205.3005)."}, "notes": ["The bands, and so the gap, were made self-consistent with spin–orbit coupling, with no atom moved.", "The crystal has an inversion, which with time reversal keeps every level twofold, so no band's spins are split.", "Coordinates of k are in the reciprocal axes of the conventional cell.", "The remaining notes are on the crystal's structure and ground state.", "In a crystal of molecules, the gap in r²SCAN+rVV10 was typically 35 to 45% narrower than by G₀W₀ in our tests."], "structure": {"cell": {"a": 5.877, "b": 11.173, "c": 10.171, "beta": 117.05}, "sites": [["N", "4e", 0.2595, 0.1463, 0.4178], ["H", "4e", 0.1574, 0.2185, 0.3588], ["H", "4e", 0.1775, 0.1154, 0.4806], ["H", "4e", 0.1873, 0.0707, 0.9855], ["H", "4e", 0.2112, 0.6473, 0.5427], ["H", "4e", 0.4409, 0.1732, 0.4869], ["H", "4e", 0.3018, 0.5829, 0.2237], ["H", "4e", 0.5382, 0.6267, 0.6926], ["H", "4e", 0.4837, 0.2092, 0.1836], ["Pd", "4e", 0.2761, 0.0166, 0.2696], ["C", "4e", 0.3451, 0.0357, 0.085], ["C", "4e", 0.3547, 0.5869, 0.6196], ["C", "4e", 0.5088, 0.1132, 0.1977], ["Br", "4e", 0.0667, 0.6396, 0.8566]], "relaxed_in": "r²SCAN+rVV10", "starting_structure": "a measured one from the Crystallography Open Database"}, "values": {"r²SCAN_gap_without_the_coupling_eV": 3.22, "r²SCAN_gap_with_the_coupling_eV": 3.17, "valence_top_at": "near k = (0.24, 0.01, 0.15)", "conduction_bottom_at": "Γ", "valence_spin_splitting_meV": 0, "valence_spin_splitting_coefficient_α_eV_Å": 0, "conduction_spin_splitting_meV": 0, "conduction_spin_splitting_coefficient_α_eV_Å": 0}, "ground_state": {"method": "r²SCAN+rVV10", "program": "dft", "energy_above_hull_meV_per_atom": 161, "magnetic_order": "none"}, "notes_on_the_results": {"notes": ["Without the coupling, neither edge is a threefold level that lies clear of the other bands, so no split-off energy is given."]}, "run_times": {"this_property": ["r²SCAN single point, 2 runs (56 atoms): 13 s (72 k-points) and 14 s (20 k-points) on 16 vCPUs.", "r²SCAN single point with band energies, 2 runs (56 atoms, 20 k-points): 16 s (bands at 27 k-points) and 17 s (bands at 64 k-points) on 16 vCPUs.", "r²SCAN+SOC single point with band energies (56 atoms, 20 k-points, with a search for the band edges over many further k-points): 23 s on 16 vCPUs (AMD EPYC).", "Together these used 22 vCPU-minutes."]}}